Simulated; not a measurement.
{"formula": "TiMnCo2", "space_group": "P4/mmm", "property": "Bader charges", "method": {"name": "r²SCAN, with Bader's analysis of the density", "program": "our DFT code", "known_error": "In our tests on over 100 crystals, our DFT code's and VASP's mean charges of an element differed by 0.01 e in the median, and by about 0.3 e at most, in perchlorates, where our DFT code's match a calculation with all the electrons."}, "notes": ["A Bader charge is not an oxidation state: in a salt it's usually smaller, and in an alloy it also counts how the atoms share the space.", "Our own script averages the atoms' charges, and gives any maximum of the density on a bond between two like atoms of a non-metal or metalloid to those atoms.", "Electrons between the atoms, as in an electride, count as an atom's unless the density has a maximum there.", "The remaining notes are on the crystal's structure and ground state.", "r²SCAN can give a metal moments that are too large, or that the real one lacks, and can choose the wrong order."], "structure": {"cell": {"a": 4.069, "c": 3.014}, "sites": [["Ti", "1a", 0, 0, 0], ["Mn", "1c", 0.5, 0.5, 0], ["Co", "2e", 0, 0.5, 0.5]], "relaxed_in": "r²SCAN", "starting_structure": "a calculated one from the Open Quantum Materials Database"}, "values": {"mean_charges_e": {"Ti": 1.35, "Mn": 0.36, "Co": -0.85}, "mean_basin_volumes_Å3": {"Ti": 9.4, "Mn": 11.6, "Co": 14.4}}, "ground_state": {"method": "r²SCAN", "program": "our DFT code", "energy_above_hull_meV_per_atom": 0, "magnetic_order": "ferrimagnetic"}, "run_times": {"this_property": ["Our DFT code, r²SCAN single point with Bader charges (4 atoms, 4,312 k-points, spin-polarised): 73 s on 4 vCPUs (AMD EPYC)."]}}